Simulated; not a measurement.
{"formula": "Ca2Ag3Al", "space_group": "Fmmm", "property": "optical response and colour of a metal", "method": {"name": "r²SCAN", "program": "dft", "known_error": "In our tests on 21 metals, its reflectance near 633 nm missed the measured one by 4 percentage points in the median, but by 19 to 28 in copper, TiN and AuAl₂, and in an earlier test by 38 in VN."}, "notes": ["The spectrum is that of independent particles, without local fields or spin–orbit coupling. The free electrons' damping isn't calculated, but taken as 0.1 eV. The transitions between bands are smeared by 0.1 eV, and their lifetimes, which would smooth peaks and dips, are left out.", "A reflectance is a flat surface's at normal incidence, and the colour is that of its mirror reflection in daylight. They and ε are means over polarisations. The film is free-standing and has that mean ε, and the sunlight is AM1.5G. The sphere is far smaller than the wavelength, and a value for a range is a mean over photon energy. The dip is the lowest clear local minimum from 390 to 750 nm, and its place is only rough.", "r²SCAN puts the filled d bands of Ag too high, so any transitions from them begin too low, in a true metal by some tenths of an eV.", "The lowest plasmon is taken as the first energy at which ε₁ rises through zero with an ε₂ under 2, or under 5 if that zero is sharp. The strongest peak of energy loss can lie far higher."], "values": {"unscreened_plasma_energy_of_free_electrons_eV": 4.71, "least_unscreened_plasma_energy_over_polarisations_eV": 4.42, "polarisation_of_plasmon_and_onset": "along a", "lowest_plasmon_eV": 1.66, "interband_onset_eV": null, "width_of_clear_window_above_plasmon_eV": 0.0, "reflectance_percent": {"450 nm": 75, "550 nm": 73, "633 nm": 67, "650 nm": 66}, "permittivity_at_633_nm": {"ε1": -9.8, "ε2": 9.3}, "dip_in_reflectance": {"wavelength_nm": 730, "reflectance_percent": 64}, "interband_ε2": {"0.5 eV": 49, "0.75 eV": 43, "1 eV": 33, "1.25 eV": 24, "1.5 eV": 15, "2 eV": 9.1, "3 eV": 3.0, "5 eV": 4.5}, "plasmonic_quality_−ε1/ε2_at_633_nm": 1.1, "colour_CIELAB": {"L*": 88, "a*": -4, "b*": -2, "C*": 4}, "sunlight_absorbed_by_an_opaque_piece_percent": 26, "daylight_through_a_10_nm_film_percent": 37, "width_of_hyperbolic_range_eV": 0.0, "absorption_of_a_small_sphere_in_water_um2_per_um3": {"400 to 700 nm": 32, "700 to 1350 nm": 6.7}, "mean_interband_ε2_from_800_to_2500_nm": 32}, "structure": {"cell": {"a": 7.361, "b": 9.333, "c": 16.212}, "sites": [["Ca", "8f", 0.25, 0.25, 0.25], ["Ca", "8g", 0.2441, 0, 0], ["Ag", "8i", 0, 0, 0.1717], ["Ag", "16m", 0, 0.241, 0.4142], ["Al", "8i", 0, 0, 0.333]], "relaxed_in": "r²SCAN", "starting_structure": "a calculated one from the Alexandria database"}, "ground_state": {"method": "r²SCAN", "program": "dft", "energy_above_hull_meV_per_atom": 69, "magnetic_order": "none"}, "notes_on_the_results": {"notes": ["The free electrons' plasma energy is 4.71 eV (5.0 along a, 4.7 along b and 4.4 along c). The plasmon is given for light polarised along a, where the crystal conducts best. With the transitions between bands, the lowest plasmon lies at 1.66 eV, where that polarisation's ε₁ rises through zero and ε₂, with the free electrons' part, is 4.4. With such a loss a zero counts only if its width is under a fifth of its energy, and this one's width is 0.29 eV, which depends on the assumed damping. By axis, the lowest plasmons are: 1.66 eV along a, 3.79 eV along b and 3.81 eV along c.", "Up to 8 eV, the mean ε₂ of the transitions between bands has a local peak of 4.6 at 4.9 eV. For light polarised along a, the ε₂ of the transitions between bands is already over 1 at 0.3 eV, the lowest energy that is looked at, so no onset is given. It is over 1 at the plasmon, so no clear window, in which it would stay under 1, opens there.", "At 633 nm, by axis, ε is 5.3 + 10i along a, −17 + 9.6i along b and −18 + 7.9i along c. Depending on the polarisation, it reflects 37% along a, 80% along b and 84% along c, a contrast of 47 points.", "Between 0.5 and 5 eV, a small sphere of it in water absorbs with its most prominent peak at 3.22 eV, where its cross-section for each volume is 148 μm² per μm³ and ε is −3.5 + 1.8i for the polarisation that absorbs most. The sphere's plasmon needs ε₁ near −3.5 and a small ε₂.", "From 4.91 eV to 6.04 eV, ε₁ is negative for one polarisation and positive for another, and that is the widest of several such stretches. But to count as hyperbolic it has to be larger in size than ε₂ in both, and no such range is 0.05 eV wide. Within that stretch it comes nearest at 5.76 eV, where ε is 0.62 + 3.5i along a, −1.2 + 3.4i along b and −0.94 + 3.6i along c.", "The remaining notes are on the crystal's structure and ground state.", "The crystal lies 69 meV per atom above another structure of this formula, one from Alexandria in space group P6_3/mmc."]}, "run_times": {"this_property": ["r²SCAN single point with independent-particle optics (12 atoms, 240 k-points, 120-point k-mesh for the optics, 180 bands, k·p interpolation between the k-points): 3.5 min on 4 vCPUs (Intel Xeon)."]}}